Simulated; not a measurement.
{"formula": "K2Ga2As3", "space_group": "P2_1/c", "property": "orbital make-up of the electronic states", "method": {"name": "r²SCAN+rVV10, with Löwdin's projections of the states", "program": "our DFT code", "known_error": "In our tests on 61 crystals, our DFT code and VASP agreed within 0.05 eV on a centre and 1 point on a share nine times in ten, but another choice of orbitals often changes a share by 10 to 60% of itself, and typically moves a centre by 0.1 eV, or by 0.3 for an early metal's d and 0.7 for a metal's p."}, "notes": ["Our DFT code projects the states on free atoms' orbitals, made orthogonal by Löwdin's method, and our own script averages over energy, so counts and shares are approximate.", "A shell's centre is the mean energy of the middle 80% of its filled states, over all its element's atoms, and its marks are the means around their 10% and 90% points. Its count includes its share of the bonds, so a formally empty shell has one too.", "Energies are from the valence-band top, and states are counted down to −17 eV. A shell may have gaps between its marks, so its centre is a mean and needn't be a level. Weight in a distant band can pull a mark far out, and the centre too.", "The shares of the highest filled and the lowest empty state are means over any states that are degenerate with them. Those within 0.3 eV can differ, since a flatter band nearby can outweigh that state.", "The rest of the states lies in shells that aren't named, such as most elements' outer s, or in no orbital, as between the atoms. Most metals' empty p shells aren't projected on, so their neighbours' counts and shares take in part of that weight.", "The remaining notes are on the crystal's structure and ground state.", "The gap in r²SCAN+rVV10 is typically 20 to 30% too narrow, by our tests."], "values": {"filled_shells": {"K 3p": {"electrons_per_atom": 6.0, "centre_eV": -14.41, "lower_mark_eV": -14.7, "upper_mark_eV": -14.2}, "Ga 4s": {"electrons_per_atom": 1.1, "centre_eV": -6.31, "lower_mark_eV": -11.2, "upper_mark_eV": -3.3}, "Ga 4p": {"electrons_per_atom": 1.9, "centre_eV": null, "lower_mark_eV": null, "upper_mark_eV": -0.8}, "As 4s": {"electrons_per_atom": 1.6, "centre_eV": -9.97, "lower_mark_eV": -12.1, "upper_mark_eV": -5.1}, "As 4p": {"electrons_per_atom": 3.9, "centre_eV": -2.05, "lower_mark_eV": -5.5, "upper_mark_eV": -0.5}}, "shares_within_0.3_eV_of_the_valence_band_top_percent": {"As 4p": 84, "Ga 4p": 11, "As 4s": 1, "Ga 4s": 1, "the rest": 4}, "shares_within_0.3_eV_of_the_conduction_band_bottom_percent": {"As 4p": 49, "As 4s": 11, "Ga 4p": 10, "Ga 4s": 9, "the rest": 20}, "shares_of_the_highest_filled_state_percent": {"As 4p": 83, "Ga 4p": 15, "As 4s": 1, "the rest": 2}, "shares_of_the_lowest_empty_state_percent": {"As 4p": 50, "As 4s": 13, "Ga 4p": 11, "Ga 4s": 4, "the rest": 21}}, "structure": {"cell": {"a": 13.758, "b": 6.71, "c": 15.531, "beta": 90.49}, "sites": [["K", "4e", 0.058, 0.0646, 0.0976], ["K", "4e", 0.1537, 0.5471, 0.0199], ["K", "4e", 0.3576, 0.0282, 0.0065], ["K", "4e", 0.4216, 0.535, 0.1069], ["Ga", "4e", 0.0916, 0.7466, 0.2596], ["Ga", "4e", 0.1853, 0.2271, 0.3263], ["Ga", "4e", 0.3167, 0.7406, 0.3201], ["Ga", "4e", 0.4088, 0.2132, 0.2689], ["As", "4e", 0.026, 0.0502, 0.3332], ["As", "4e", 0.1715, 0.5653, 0.3825], ["As", "4e", 0.2456, 0.6622, 0.677], ["As", "4e", 0.2552, 0.2067, 0.1805], ["As", "4e", 0.3353, 0.0554, 0.3982], ["As", "4e", 0.4691, 0.5412, 0.3225]], "relaxed_in": "r²SCAN+rVV10", "starting_structure": "a measured one from the Crystallography Open Database"}, "ground_state": {"method": "r²SCAN+rVV10", "program": "our DFT code", "energy_above_hull_meV_per_atom": 0, "magnetic_order": "none"}, "notes_on_the_results": {"notes": ["Part of Ga 4p lies far down, among the s bands, which pull its lower mark down to −10.8 eV, and can pull its centre too, which comes out at −4.23 eV, so neither is given as a value.", "The highest energy at which K 3p holds most of the states is −14.20 eV, and the next band begins 1.80 eV above that."]}, "run_times": {"this_property": ["Our DFT code, r²SCAN+rVV10 single point with density of states (56 atoms, 36 k-points, 144-point k-mesh for the density of states): 19 min on 16 vCPUs (Intel Xeon)."]}}